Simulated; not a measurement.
{"formula": "PbSbF7", "space_group": "P-1", "property": "band gap", "method": {"name": "HSE06, without phonons or spin–orbit coupling, but for the values that name the coupling", "program": "dft", "known_error": "In our tests on ten ionic halides to which it gave 4 to 6 eV, HSE06 was 1.1 to 2.6 eV narrower than the measured band gap."}, "notes": ["The change that spin–orbit coupling makes to the gap is from HSE06 made self-consistent with it.", "In our tests on five halides of Tl or Pb, HSE06's gap with the coupling was 0.4 to 1.0 eV narrower than the measured one.", "Coordinates of k are in the reciprocal axes of the conventional cell."], "values": {"band_gap_eV": 5.52, "gap_type": "indirect", "valence_top_at": "Γ", "conduction_bottom_at": "zone-boundary point k = (0, 0.5, −0.5)", "least_direct_gap_eV": 5.59, "least_direct_gap_at": "zone-boundary point k = (0, 0.5, −0.5)", "band_gap_with_spin_orbit_eV": 5.44, "least_direct_gap_with_spin_orbit_eV": 5.51}, "structure": {"cell": {"a": 4.682, "b": 7.351, "c": 7.562, "alpha": 106.57, "beta": 102.34, "gamma": 90.37}, "sites": [["Pb", "2i", 0.1668, 0.3529, 0.295], ["Sb", "2i", 0.352, 0.1832, 0.7824], ["F", "2i", 0.049, 0.0551, 0.8398], ["F", "2i", 0.1124, 0.1857, 0.5456], ["F", "2i", 0.2093, 0.4188, 0.8987], ["F", "2i", 0.2809, 0.5641, 0.5916], ["F", "2i", 0.3458, 0.6858, 0.2743], ["F", "2i", 0.4126, 0.8016, 0.976], ["F", "2i", 0.4838, 0.9458, 0.6688]], "relaxed_in": "r²SCAN+rVV10", "starting_structure": "a calculated one from the Materials Project"}, "ground_state": {"method": "r²SCAN+rVV10", "program": "dft", "energy_above_hull_meV_per_atom": 0, "band_gap_eV": 4.59, "band_gap_with_spin_orbit_eV": 4.52, "magnetic_order": "none"}, "run_times": {"this_property": ["HSE06 single point with band energies, 2 runs (18 atoms): 15 s (16 k-points, bands at 1 k-point) and 28 s (24 k-points, bands at 5 k-points) on 16 vCPUs (Intel Xeon).", "HSE06+SOC single point with band energies (18 atoms, 16 k-points, bands at 1 k-point): 1.9 min on 16 vCPUs (AMD EPYC).", "Together these used 43 vCPU-minutes."]}}